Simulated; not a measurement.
{"formula": "Na2LiNiCl6", "space_group": "P1", "property": "effective masses", "method": {"name": "r²SCAN+U without spin–orbit coupling or phonons, as the bare bands' conductivity masses, averaged over each edge's carriers at 300 K", "program": "The DFT code and BoltzTraP2 26.3.1"}, "notes": ["A carrier's mass is the harmonic mean over directions.", "The distance to the next band is the least at one k-point, among the states within 0.1 eV of the edge.", "A density-of-states mass is that of one band with both spins which would hold as many carriers.", "The moments are held in their order, which a real crystal may have lost at 300 K. Another order, even of nearly the same energy, can halve or double a heavy mass.", "These masses can depend strongly on the U, and with the same U two codes differed by a quarter in one of our tests. Real carriers in such a crystal may hop as small polarons, which are left out.", "Coordinates of k are in the reciprocal axes of the conventional cell.", "The remaining notes are on the crystal's structure and ground state.", "In our tests on five chlorides and bromides, the gap in r²SCAN with a U was up to 1.5 eV too narrow.", "r²SCAN+U can choose the wrong magnetic order, or give one to a crystal that really has none."], "caution": "Some of these results are doubtful; see the notes after them.", "values": {"electron_mass_mₑ": 9.6, "electron_masses_by_direction_mₑ": {"at 8° from [1−10]": 4.5, "at 9° from [111]": 14, "at 24° from the normal to the ab plane": 44}, "electron_density_of_states_mass_mₑ": 8.5, "effective_density_of_conduction_states_at_300_K_per_cm3": 6.3e+20, "conduction_bottom_at": "near k = (0.19, 0.58, 0.25)", "distance_to_the_next_conduction_band_of_its_spin_eV": "over 5", "distance_to_the_conduction_bottom_of_the_other_spin_eV": 1.9, "hole_mass_mₑ": 2.8, "hole_masses_by_direction_mₑ": {"at 12° from [01−1]": 1.2, "at 12° from [011]": 5.2, "at 4° from the normal to the bc plane": 29}, "hole_density_of_states_mass_mₑ": 2.9, "effective_density_of_valence_states_at_300_K_per_cm3": 1.3e+20, "valence_top_at": "Γ", "distance_to_the_next_valence_band_of_its_spin_eV": 0.14, "distance_to_the_valence_top_of_the_other_spin_eV": 0.21}, "structure": {"cell": {"a": 6.497, "b": 6.612, "c": 6.678, "alpha": 63.4, "beta": 61.98, "gamma": 62.85}, "sites": [["Na", "1a", 0, 0, 0], ["Na", "1a", 0.4738, 0.5376, 0.4696], ["Li", "1a", 0.2336, 0.1963, 0.2668], ["Ni", "1a", 0.7803, 0.6313, 0.786], ["Cl", "1a", 0.034, 0.8869, 0.4335], ["Cl", "1a", 0.1195, 0.4059, 0.9006], ["Cl", "1a", 0.4525, 0.8543, 0.6626], ["Cl", "1a", 0.5497, 0.3603, 0.1371], ["Cl", "1a", 0.6529, 0.8639, 0.0121], ["Cl", "1a", 0.8967, 0.383, 0.5738]], "relaxed_in": "r²SCAN+U (U = 2.4 eV on Ni)", "starting_structure": "a calculated one from the Alexandria database"}, "ground_state": {"method": "r²SCAN+U", "program": "dft", "energy_above_hull_meV_per_atom": 104, "magnetic_order": "ferromagnetic", "kind_of_order_is_decided_in_this_method": false}, "notes_on_the_results": {"notes": ["Electrons, whose edge lies at a point near k = (0.19, 0.58, 0.25): 4.55 mₑ at 8° from [1−10], 14.4 at 9° from [111] and 43.8 at 24° from the normal to the ab plane, with a harmonic mean of 9.61. Their density-of-states mass, that of one band with both spins which would hold as many carriers as all their valleys do, is 8.53 mₑ. At the edge's own wavevector, the next band of its spin lies 7.29 eV higher. Among the states within 0.1 eV of the edge, that vertical distance falls to about 6.22 eV. The other spin's edge lies about 1.90 eV higher.", "HSE06 puts the conduction bottom at zone-boundary point k = (0, 0.5, 0.5), so the electrons' masses may differ from these.", "The gap of these bands, 0.36 eV, is well under HSE06's, 1.21, but HSE06 can overstate the gaps of such compounds, so either may be the nearer.", "The real crystal may be a metal, without these band edges.", "The remaining notes are on the crystal's structure and ground state.", "The magnetic order is undecided, since the lowest states are too close to rank with confidence.", "The gap depends on the order: in r²SCAN+U and on the same k-points, another state, with opposed spins and no net moment, has a gap that is 0.07 eV wider."], "on_the_method": {"known_error": "We have no test on magnets or on bands as narrow as its electrons', whose masses depend strongly on the functional and the U, and whose real carriers often hop as small polarons."}}, "run_times": {"this_property": ["r²SCAN+U single point with band energies, 6 runs (10 atoms, 256 k-points, spin-polarised): from 39 s (bands at 1 k-point) to 79 s (bands at 320 k-points) on 16 vCPUs (Intel Xeon), summing to 5.9 min.", "BoltzTraP2, band interpolation and Boltzmann transport (10 atoms, 11 bands, 657 irreducible k-points): 21 s on 4 vCPUs (Intel Xeon).", "Together these used 96 vCPU-minutes."]}}